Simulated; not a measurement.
{"step": "CH3C* → CH2C* + H*", "face": "C49-TiSi₂(021)", "about": "Part of a network of reactions for the thermal atomic layer deposition of TiSi2 on itself. The slab was cut from the crystal at rev-vdW-DF2's lattice (a = 3.537, b = 13.585, c = 3.572 Å), and is 8.6 Å thick, with its lowest 56% of atoms held and Si outermost. In rev-vdW-DF2 it had the lowest surface energy, by only 0.1%, of 34 endings of 9 low-index faces that aren't polar, each in its smallest cell, at chemical potentials midway between those of the film's equilibria with its two neighbouring solids. In rev-vdW-DF2's tests of this slab with Cl, CO and an adatom, a finer k-mesh than the energies' moved an energy of adsorption by up to 0.010 eV (0.7%), a wider cell (where the site was the same) by 0.01 eV (0.8%), and more held layers by 0.04 eV (3.3%), where the percentages are of those energies' mean size. By rev-vdW-DF2's static energies this ending would take up more Si even at the film's Si-poor limit, so a lone fragment here binds to a face that would probably be partly covered. The solid TiSi2 of a cycle's reactions is the usual form, against which this one's static energy is -0.015 eV an atom in rev-vdW-DF2. The film is taken to be this form of the crystal, though it may grow in another, or be amorphous.", "method": "Plane-wave PAW DFT in our DFT code. rev-vdW-DF2 made the structures and vibrations, from starts that learned potentials proposed, and r²SCAN+rVV10, optB88-vdW and RPBE are single points on those structures. optB88-vdW is close kin to rev-vdW-DF2, so their agreement shows little, and RPBE has no dispersion, so it binds large fragments too weakly. A star marks what is adsorbed. Each fragment is alone in its cell on a clean face, where a film that grows is crowded and rough. Energies are electronic, with no zero-point energy unless they say so. The slab is Ti30Si60, with its lowest 50 atoms held, in a cell of 1.36 nm² by 25 Å, with a dipole correction. Its k-mesh is 2×2 shifted for structures and 3×3 for energies, which are extrapolated from a Gaussian smearing of 0.2 eV. Each energy had a search for lower electronic states. rev-vdW-DF2's also tested for a magnet, and the other methods have spin only where it found one. Wavenumbers are with the slab held still, so by the reduced mass the stretch of a bond to one of its atoms is too low, by up to about half where that atom is much the lighter. Reactants and products are each at their lowest found, and apart, from runs that aren't among those timed here. Atoms count as bonded within 1.22 times the sum of their covalent radii plus 0.1 Å, and hollows of different stacking aren't told apart.", "search": "The learned potential PET-MAD began 18 scans and 40 guesses with the bonds half made, and refined the lowest, which it also tried at 24 other places. Another learned potential climbed from 32 copies of the lowest tops. DFT tried 1 of the lowest paths, and a lower one may exist. Moves between sites and conformers are taken to be faster than the step. One calculator jumped between all these structures, which is the likely cause of any warning on its trajectory's energy.", "known_errors": ["Against 15 barriers of small molecules on Ru, Rh, Ir and NiAl, derived from measurements (three are those of functionals that match molecular beams, one of them RPBE), the mean absolute error was 0.41 eV (46% of the mean size) in rev-vdW-DF2, 0.50 (55%) in r²SCAN+rVV10, 0.35 (39%) in optB88-vdW and 0.16 (18%) in RPBE. On average rev-vdW-DF2 put the 7 from the gas 0.56 eV (77%) too low, the 5 splittings on the surface 0.29 eV (31%) too low and the 3 recombinations 0.28 eV (22%) too high. In rev-vdW-DF2, 29 differences between them of over 0.2 eV (0.87 on average) were 58% off, and 86% had the right sign. So rev-vdW-DF2 missed our pass mark (0.2 eV and 25%, with differences under 50% off and 85% right in sign). RPBE met it. Trends between faces are barely tested. No measured case had a halogen, a precursor or a large ligand, or was on Mo or a silicide.", "A random 162 steps were searched again on PET-MAD alone, about three times as hard and from another seed. In rev-vdW-DF2 its top was over 0.1 eV lower (about 14% of a typical barrier) in 24, and that much higher in 11. Only 10 of the lower ones were converged saddles that lead to the products, and those were at most 0.5 eV lower.", "As a test of the program alone, VASP made r²SCAN+rVV10 single points on the same structures for 1099 steps of smaller fragments without spin. Its barriers differed from our DFT code's by a mean 0.004 eV (0.6% of their mean size), and by at most 0.03."], "outcome": "The top is a saddle that was converged on DFT's forces, with a negative curvature along its mode. DFT relaxations from its two sides gave the structures before and after it. Those could stop at 0.05 eV/Å, so either may be a shelf and no true minimum.", "top_above_the_reactants_eV": {"rev-vdW-DF2": 1.06, "r²SCAN+rVV10": 1.19, "optB88-vdW": 1.11, "RPBE": 1.28, "range": "0.22 eV, 19% of their mean size (0.13 eV without RPBE)"}, "reaction_energy_eV": {"rev-vdW-DF2": 0.35, "r²SCAN+rVV10": 0.33, "optB88-vdW": 0.36, "RPBE": 0.46, "range": "0.13 eV, 35% of their mean size (0.03 eV without RPBE)", "signs": "agree"}, "rates": {"about": "By transition-state theory, at kT/h over the highest in free energy of the top and the two sides, with no tunnelling, diffusion or count of equivalent paths. Where two fragments meet, a constant is per site, and is to be multiplied by both coverages. The adsorbate's atoms vibrate harmonically on a rigid slab, with imaginary modes and those under 50 cm⁻¹ raised to that, which understates the entropy of what is loosely bound.", "°C": [200, 300, 400], "forward": {"rev-vdW-DF2_zero_point_change_to_the_top_eV": -0.14, "rev-vdW-DF2_prefactor_over_the_top_at_300_°C_per_s": "7.1e+11", "log10_rate_constant_per_s": {"rev-vdW-DF2": [2.1, 3.8, 5.0], "r²SCAN+rVV10": [0.7, 2.6, 4.0], "optB88-vdW": [1.6, 3.4, 4.7], "RPBE": [-0.2, 1.9, 3.4], "range": [2.3, 1.9, 1.6], "range_without_RPBE": [1.4, 1.2, 1.0]}}, "backward": {"rev-vdW-DF2_zero_point_change_to_the_top_eV": -0.02, "rev-vdW-DF2_prefactor_over_the_top_at_300_°C_per_s": "6.3e+12", "log10_rate_constant_per_s": {"rev-vdW-DF2": [5.4, 6.7, 7.6], "r²SCAN+rVV10": [3.8, 5.4, 6.5], "optB88-vdW": [5.1, 6.4, 7.4], "RPBE": [4.3, 5.8, 6.8], "range": [1.6, 1.3, 1.1], "range_without_RPBE": [1.6, 1.3, 1.1]}}}, "in_rev-vdW-DF2": {"apart": {"CH3C*": "C to 2 Si and 2 Ti", "CH2C*": "C to 2 Si and 2 Ti; C to 1 Si", "H*": "H to 1 Si"}, "along_the_path": {"before": {"eV_against_the_top_on_the_structures_mesh": -0.43, "parting_C2–H3_Å": 1.1, "bonded": "C to 1 Si and 2 Ti"}, "top": {"eV_against_the_top_on_the_structures_mesh": 0.0, "parting_C2–H3_Å": 1.48, "bonded": "C to 1 Si and 2 Ti; C to 1 Ti; H to 1 Si and 1 Ti"}, "after": {"eV_against_the_top_on_the_structures_mesh": -0.18, "parting_C2–H3_Å": 2.21, "bonded": "C to 1 Si and 2 Ti; H to 1 Si and 1 Ti"}}, "at_the_top": {"bonds_to_the_slab_Å": {"C1–Si(s)": [1.83], "C1–Ti(s)": [2.15, 2.3], "C2–Ti(s)": [2.55], "H3–Si(s)": [1.81], "H3–Ti(s)": [1.98]}, "own_bonds_Å": {"C1–C2": 1.41, "C2–H4": 1.1, "C2–H5": 1.1}, "bader_charge_e": -1.5, "bader_charges_e": {"C1": -1.25, "C2": -0.1, "H3": -0.24, "H4": 0.05, "H5": 0.05}, "work_function_eV": {"clean": 4.95, "with_it": 4.68}, "d_band_centre_of_the_bonded_atoms_when_clean_eV": 1.01, "largest_move_of_a_slab_atom_Å": 0.33, "wavenumbers_cm-1": "821i 198 280 353 417 506 573 964 1028 1057 1259 1332 1421 2938 3012", "structure_Å": "C1 0.00 0.00 0.50; C2 0.15 -1.09 1.38; H3 0.37 -2.32 0.60; H4 1.00 -1.13 2.09; H5 -0.76 -1.56 1.77; Ti(s) -1.33 0.84 -0.97; Ti(s) 1.17 -1.36 -0.94; Si(s) 1.25 1.28 0.08; Si(s) -0.47 -3.50 -0.49"}}, "run_times": ["a search for a fragment's poses with the learned potential PET-MAD (95 atoms): 371 s on 16 vCPUs (Intel Xeon).", "a search for a step's saddles with the learned potential PET-MAD (95 atoms): 1,896 s on 16 vCPUs (Intel Xeon).", "rev-vdW-DF2 search for a saddle and its ends in our DFT code, with the learned potential PET-MAD choosing the steps (95 atoms): 458 s on 16 vCPUs (Intel Xeon).", "rev-vdW-DF2 relaxation of a slab in our DFT code (90 atoms): 52 s on 16 vCPUs (Intel Xeon).", "rev-vdW-DF2 single point on a slab in our DFT code, with a search for lower electronic states, 3 runs (90 to 95 atoms): 31 to 283 s each on 16 vCPUs (AMD EPYC, Intel Xeon).", "r²SCAN+rVV10 single point on a slab in our DFT code, with a search for lower electronic states, 2 runs (90 to 95 atoms): 119 to 170 s each on 16 vCPUs (AMD EPYC).", "optB88-vdW single point on a slab in our DFT code, with a search for lower electronic states, 2 runs (90 to 95 atoms): 33 to 75 s each on 16 vCPUs (AMD EPYC, Intel Xeon).", "RPBE single point on a slab in our DFT code, with a search for lower electronic states, 2 runs (90 to 95 atoms): 43 to 44 s each on 16 vCPUs (AMD EPYC).", "searches for saddles and their ends with a learned potential, and not DFT (95 atoms): 21 s on one shared H100.", "rev-vdW-DF2 force constants of an adsorbate by finite differences in our DFT code (95 atoms): 726 s on 16 vCPUs (AMD EPYC)."]}